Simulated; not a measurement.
{"material": "amorphous WO₃", "defect": "F in place of O", "method": "These results are calculated by density functional theory, in the hybrid HSE06 unless a key names another functional. The film is modelled by 6 periodic cells, with no surface, which were chosen from 7 for a low energy and a wide gap. First the learned potential PET-MAD-S 1.6 quenched them from the melt at about 70 K/ps, with springs to keep hot anions from pairing. r²SCAN then aged each by keeping whichever of over 100 local disturbances lowered it, and r²SCAN+rVV10 relaxed it to zero stress. Plain r²SCAN then relaxed its atoms once more. Each site is a random O atom of a cell. The film only relaxes about the defect, and isn't melted or annealed with it, so an impurity that was there during growth may be bonded otherwise. Our plane-wave PAW DFT code relaxed each charge at fixed volume and spin, first in r²SCAN (500 eV) from distorted starts and from the neighbouring charges' structures, and then in HSE06 (450 eV) from the best of those, at Γ. Spin–orbit coupling and zero-point motion are left out. Charged cells have Kumagai and Oba's correction, and vertical levels that of Gake et al., both in our own code, with the film's dielectric constants from perturbation theory in r²SCAN, at Γ in one to three of its cells.", "known_error": "In our tests, mostly on vacancies, H and main-group guests in oxides and nitrides, a site's thermodynamic level in HSE06 moved by 0.05 eV in VASP at the same structures (root mean square), by 0.2 in a cell four times as large, and by 0.2 with 60% more starts, which moved a mean of six sites by 0.1. Most hardly moved, and a few by 1 eV or more. Those starts moved HSE06's vertical levels by 0.4 eV, and formation energies in both HSE06 and r²SCAN by 0.2, apart from two sites in Si₃N₄. Where we compared them, HSE06's gaps of such cells lay from about 1.5 eV under measured ones (SiO₂ and AlN) to about 1 over (Nb₂O₅), so whether a level near an edge is in a real film's gap isn't settled.", "check_against_measurements": "In HSE06, eleven vertical levels in amorphous oxides were 0.9 eV from measured absorption, photoemission and detrapping energies (root mean square), which misses our bar of 0.6, though an absorption also has the attraction that these leave out. The error in a change was 1.2 eV, against 2.1 for predicting none. HSE06's thermodynamic levels in two silicate glasses failed against redox potentials in melts: under 80% of pairs were in order, and changes were worse than predicting none. A melt compensates each charge and these cells don't, and the errors follow the defect's charge, by about 1 eV for each unit.", "definitions": "A level is the Fermi level at which two relaxed charges are equal in energy, whatever barrier lies between them. A vertical level keeps the atoms of its first charge, and has no attraction between electron and hole. Each method's edges are its own highest filled and lowest empty levels of the same cell with nothing added. They can be tail states, and they and the film's own traps can lie on the miscoordinated atoms that a fast quench leaves. U is the level at which a charge gains an electron less that at which it loses one. It is given only at sites where every carrier is on or beside the defect, so its mean needn't be the difference of the mean levels. A carrier counts as spread if under about half of it lies in a sphere of 15 atoms' volume. So small a cell can't hold a shallow, hydrogen-like state. A state with no unpaired electron is spin-restricted. Each method has its own state of each charge, which is the lowest that it found, except that one with a spread carrier has to be 0.7 eV lower to count, and one with a carrier trapped elsewhere 0.5 eV. Charges that weren't tried can be lower, as the film itself can trap further carriers. A bond is any contact within 0.45 Å of the covalent radii's sum that no third atom bridges at over 80°. Formation energies have the Fermi level at the method's own valence edge, and exchange atoms with F₂ molecules and O₂ molecules. They leave out what the glass itself gained, where undoing the defect shows a gain. An atom's spin or share is that in its Voronoi cell.", "charges_tried": ["+1", "0", "−1"], "site": "2 of 6", "place_angstrom": [-1.33, 9.64, 6.51], "bonds_of_the_O_that_was_there_in_r2scan": "W at 1.90, W at 1.92 Å", "the_host_cells_atoms_by_number_of_bonds_in_r2scan": {"O": {"1": 19, "2": 58, "3": 4}, "W": {"5": 15, "6": 12}}, "structure_before_relaxing_made_from_the_r2scan_host": {"lattice_angstrom": [[9.794, -2.125, -1.981], [-2.135, 13.825, -0.435], [-2.049, -0.356, 15.87]], "positions_angstrom": {"O1": [0.78, 3.39, 9.56], "O2": [3.49, 8.09, 4.12], "O3": [7.04, 2.74, 9.49], "O4": [1.78, 6.83, 13.03], "O5": [-0.27, 7.88, 4.5], "O6": [2.2, 2.24, 11.39], "O7": [0.36, 8.74, 12.01], "O8": [5.17, 2.15, 13.73], "O9": [0.74, 8.05, 9.53], "O10": [2.7, 1.98, 8.86], "O11": [0.16, 4.12, 12.23], "O12": [7.6, 4.04, 3.63], "O13": [1.6, 5.73, 10.34], "O14": [3.06, 12.86, 13.17], "O15": [6.7, 0.85, 7.59], "O16": [-3.79, 3.27, 6.78], "O17": [1.76, 8.35, 6.34], "O18": [1.14, 0.55, 2.62], "O19": [4.11, 7.85, 7.88], "O20": [4.82, 11.45, 7.98], "O21": [-0.67, 11.83, 12.25], "O22": [6.52, 8.84, 3.23], "O23": [2.65, 3.65, 4.34], "O24": [5.3, 9.58, 9.91], "O25": [6.31, 9.47, 0.43], "O26": [5.66, 7.58, 5.26], "O27": [7.62, 1.53, 2.69], "O28": [-0.51, 7.17, 7.31], "O29": [4.57, 9.78, -1.5], "O30": [6.61, 11.49, 11.21], "O31": [6.63, 1.05, 11.46], "O32": [2.16, 10.66, 11.9], "O33": [4.09, 12.03, 10.43], "O34": [2.71, 9.66, 9.32], "O35": [6.29, 10.6, 5.08], "O36": [6.04, -1.4, 5.83], "O37": [7.24, 10.96, 8.69], "O38": [0.91, 2.49, 6.71], "O39": [-0.95, 12.37, 6.04], "O40": [4.49, 6.76, 13.22], "O41": [4.12, 0.53, 11.91], "O42": [4.49, 6.75, 10.45], "O43": [-1.43, 12.28, 0.73], "O44": [1.27, 5.13, 7.83], "O45": [3.73, 10.32, 1.22], "O46": [3.11, 4.63, 12.0], "O47": [-1.84, 11.45, 8.54], "O48": [4.05, 9.77, 6.14], "O49": [4.67, 7.76, 1.75], "O50": [3.35, -2.22, 14.69], "O51": [6.8, 6.34, 3.0], "O52": [5.23, 2.81, 2.49], "O53": [-1.17, 12.67, 15.07], "O54": [3.34, 6.13, 5.99], "O55": [4.64, 10.45, 12.72], "O56": [8.07, -0.23, 9.7], "O57": [1.12, 7.19, -2.17], "O58": [-1.34, 3.92, 7.62], "O59": [4.84, 0.87, 9.53], "O60": [8.77, 12.58, -2.27], "O61": [6.22, 11.8, -0.82], "O62": [7.95, -0.48, 4.18], "O63": [2.14, -0.45, 10.26], "O64": [5.45, 3.62, 5.12], "O65": [0.21, 10.73, 9.99], "O66": [8.89, 9.77, 1.45], "O67": [9.02, -2.04, 2.27], "O68": [4.41, 5.65, 3.75], "O69": [6.64, -0.77, 1.62], "O70": [-0.5, 9.56, 14.3], "O71": [-0.48, 2.97, 0.3], "O72": [-2.44, 10.33, 10.89], "O73": [-2.66, 11.1, 14.05], "O74": [-1.06, 5.86, 9.65], "O75": [9.3, 0.35, 1.03], "O76": [1.97, 3.11, 1.66], "O77": [3.4, 3.76, 6.96], "O78": [1.06, 7.68, 15.47], "O79": [2.87, 8.23, 11.2], "O80": [6.25, 12.9, 6.28], "W81": [-1.37, 7.89, 5.78], "W82": [4.08, 8.39, 9.59], "W83": [7.8, 10.71, 0.57], "W84": [3.86, 4.46, 5.2], "W85": [0.3, 6.44, 8.84], "W86": [5.02, 11.34, 6.17], "W87": [3.14, 0.95, 10.46], "W88": [7.45, 0.43, 5.83], "W89": [0.37, 7.89, 13.74], "W90": [-0.54, 11.38, 13.96], "W91": [6.66, 1.11, 9.43], "W92": [7.64, 9.24, 4.65], "W93": [8.11, -0.36, 2.34], "W94": [3.12, 11.07, 13.69], "W95": [0.65, 2.07, 1.54], "W96": [-1.53, 11.64, 10.33], "W97": [1.44, 4.02, 11.14], "W98": [1.84, 3.31, 7.85], "W99": [6.46, 2.58, 3.63], "W100": [1.38, 9.58, 10.7], "W101": [4.5, 9.05, 0.44], "W102": [3.37, 8.0, 5.96], "W103": [5.62, 11.82, 9.71], "W104": [3.34, 6.47, 12.02], "W105": [5.26, 7.28, 3.53], "W106": [-3.26, 12.57, 14.91], "W107": [5.8, 0.74, 13.03], "F108": [-1.33, 9.64, 6.51]}}, "gap_in_hse06_ev": 3.94, "gap_in_r2scan_ev": 2.89, "levels": [{"charges": "+1/0", "above_valence_edge_in_hse06_ev": 3.54, "below_conduction_edge_in_hse06_ev": 0.4, "above_valence_edge_in_r2scan_ev": 2.69, "notes_on_hse06": ["Here the spin changes on the atoms beside the F, and hardly on the F itself."]}, {"charges": "0/−1", "above_valence_edge_in_hse06_ev": 3.54, "below_conduction_edge_in_hse06_ev": 0.4, "above_valence_edge_in_r2scan_ev": 2.93, "notes_on_hse06": ["Here a carrier lies mainly on the film's atoms beyond the defect's first neighbours at charge −1, in a trap that the film has anyway or that the defect made."]}], "vertical_levels": [{"from_charge": "0", "to_charge": "+1", "above_valence_edge_in_hse06_ev": 2.52, "below_conduction_edge_in_hse06_ev": 1.41}], "states_in_hse06": [{"charge": "+1", "unpaired_electrons": 0, "lowest_of_the_charges_tried_at_fermi_levels": "below 3.54 eV", "formation_energy_in_hse06_ev": -3.62, "formation_energy_in_r2scan_ev": -2.88, "correction_included_in_hse06_ev": 0.05, "bonds_of_the_added_F": "W at 2.07, W at 2.12 Å", "unpaired_electrons_tried_in_either_method": [0], "starts": {"HSE06": 1, "r²SCAN": 7}, "largest_force_ev_per_angstrom": 0.03, "relaxed_positions_of_atoms_that_moved_over_0.15_angstrom": {"O5": [-0.22, 7.68, 4.47], "O17": [1.82, 8.41, 6.2], "O22": [6.68, 8.81, 3.2], "O26": [5.82, 7.66, 5.22], "O39": [-0.9, 12.28, 6.16], "O47": [-1.88, 11.3, 8.57], "O68": [4.57, 5.67, 3.78], "W81": [-1.33, 7.68, 5.72]}}, {"charge": "0", "unpaired_electrons": 1, "carriers": "on or beside the defect", "lowest_of_the_charges_tried_at_fermi_levels": "above 3.54 eV and below 3.54 eV", "formation_energy_in_hse06_ev": -0.08, "formation_energy_in_r2scan_ev": -0.19, "bonds_of_the_added_F": "W at 2.07, W at 2.12 Å", "atoms_with_most_spin": [{"atom": "W81", "spin": 0.55, "from_the_added_atom_angstrom": 2.1, "bonds": "O at 1.67, O at 1.90, O at 1.91, O at 1.92, F at 2.07 Å"}, {"atom": "W105", "spin": 0.11, "from_the_added_atom_angstrom": 3.4, "bonds": "O at 1.80, O at 1.82, O at 1.83, O at 1.93, O at 2.07, O at 2.09 Å"}], "other_minima": [{"uncorrected_energy_over_this_in_hse06_ev": -0.14, "unpaired_electrons": 1, "carriers": "some trapped elsewhere in the film"}, {"uncorrected_energy_over_this_in_hse06_ev": 0.07, "unpaired_electrons": 1}, {"uncorrected_energy_over_this_in_hse06_ev": 0.23, "unpaired_electrons": 1, "carriers": "some trapped elsewhere in the film"}], "unpaired_electrons_tried_in_either_method": [1], "starts": {"HSE06": 4, "r²SCAN": 9}, "largest_force_ev_per_angstrom": 0.028, "relaxed_positions_of_atoms_that_moved_over_0.15_angstrom": {"O2": [3.65, 8.13, 4.08], "O5": [-0.19, 7.66, 4.36], "O17": [1.82, 8.47, 6.13], "O22": [6.66, 8.86, 3.18], "O26": [5.86, 7.58, 5.18], "O47": [-1.87, 11.3, 8.55], "O48": [4.24, 9.74, 6.14], "O49": [4.82, 7.72, 1.71], "W81": [-1.24, 7.75, 5.66], "W105": [5.41, 7.21, 3.47], "F108": [-1.19, 9.61, 6.56]}}, {"charge": "−1", "unpaired_electrons": 2, "carriers": "some trapped elsewhere in the film", "lowest_of_the_charges_tried_at_fermi_levels": "above 3.54 eV", "formation_energy_in_hse06_ev": 3.46, "formation_energy_in_r2scan_ev": 2.74, "correction_included_in_hse06_ev": 0.03, "bonds_of_the_added_F": "W at 2.09, W at 2.12 Å", "atoms_with_most_spin": [{"atom": "W91", "spin": 0.57, "from_the_added_atom_angstrom": 8.2, "bonds": "O at 1.67, O at 1.91, O at 1.96, O at 1.99, O at 2.01 Å"}, {"atom": "W105", "spin": 0.52, "from_the_added_atom_angstrom": 3.4, "bonds": "O at 1.80, O at 1.90, O at 1.93, O at 1.95, O at 2.04, O at 2.06 Å"}], "other_minima": [{"uncorrected_energy_over_this_in_hse06_ev": 0.22, "unpaired_electrons": 0}], "unpaired_electrons_tried_in_either_method": [0, 2], "starts": {"HSE06": 2, "r²SCAN": 15}, "largest_force_ev_per_angstrom": 0.026, "relaxed_positions_of_atoms_that_moved_over_0.15_angstrom": {"O2": [3.67, 8.07, 4.1], "O5": [-0.2, 7.52, 4.42], "O16": [-3.94, 3.14, 6.7], "O17": [1.83, 8.4, 6.16], "O22": [6.72, 8.86, 3.14], "O26": [5.98, 7.6, 5.16], "O39": [-0.85, 12.28, 6.13], "O45": [3.84, 10.24, 1.33], "O48": [4.26, 9.71, 6.11], "O49": [4.86, 7.69, 1.66], "O51": [7.03, 6.34, 2.92], "O54": [3.52, 6.16, 6.04], "O58": [-1.58, 3.95, 7.53], "O66": [8.99, 9.88, 1.44], "O76": [1.84, 3.22, 1.64], "W81": [-1.31, 7.66, 5.67], "W88": [7.28, 0.44, 5.87], "W105": [5.44, 7.28, 3.47], "F108": [-1.14, 9.57, 6.52]}}]}